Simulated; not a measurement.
{"formula": "NaCa3RuO6", "space_group": "R-3c", "property": "phonon spectrum", "method": {"name": "harmonic phonons by finite displacements in r²SCAN", "program": "The DFT code for the forces and phonopy 4.13 for the interpolation, with our own scripts for the force constants and sums", "known_error": "In our tests of r²SCAN on magnetic insulators, mostly with a U, the highest optical frequency at Γ, without any longitudinal shift, was typically 1% from the measured one and at worst 35% (17 crystals), and the entropy, which lacks the spins' part, up to 22% too low (4)."}, "notes": ["The force constants are from frozen waves at 4 distinct wavevectors, on a superlattice that is at least 12 Å across.", "The LO–TO splitting is from Born charges and ε∞ found by perturbation theory with PBEsol+U, on the crystal as relaxed in PBEsol+U, with a U of 3.5 eV on Ru, so the longitudinal modes and the highest frequency are less sure than the rest.", "The sums over the modes are given whether or not the crystal survives to each temperature, and leave out anharmonicity, thermal expansion and the spins' part.", "An instability between the calculated wavevectors could be missed, as could a weak one to a uniform strain.", "The Debye temperature is that of a Debye spectrum with the same mean frequency, and can lie far from the usual one, which rests on the sound waves.", "The dispersion's lines are in the reciprocal axes of the conventional cell, and run from Γ up to the wave that doubles the primitive cell. A point with * is interpolated, which is least sure for the lowest branches, and can make a real mode imaginary. At ζ = 0 the longitudinal modes have their shift for that direction.", "Wavevectors q are in the reciprocal axes of the conventional cell.", "The remaining notes are on the crystal's structure and ground state.", "r²SCAN can choose the wrong magnetic order, or give one to a crystal that really has none."], "caution": "The crystal's structure or ground state is in some doubt; see the notes after the results.", "values": {"has_imaginary_modes": false, "highest_frequency_cm-1": 684, "optical_frequencies_at_gamma_cm-1": [134, 134, 138, 138, 149, 159, 160, 160, 162, 172, 182, 182, 194, 194, 201, 209, 226, 226, 226, 234, 234, 236, 248, 248, 258, 258, 263, 263, 270, 277, 277, 278, 314, 314, 328, 332, 346, 346, 352, 379, 379, 382, 382, 390, 410, 410, 412, 416, 416, 432, 450, 494, 496, 496, 559, 559, 560, 577, 577, 597, 597, 666, 684], "frequencies_at_zone_boundary_cm-1": {"q = (1/2, 0, 1/2)": [86, 86, 99, 99, 140, 140, 151, 151, 162, 162, 163, 163, 178, 178, 178, 178, 196, 196, 209, 209, 214, 214, 225, 225, 235, 235, 257, 257, 263, 263, 266, 266, 288, 288, 308, 308, 327, 327, 341, 341, 346, 346, 374, 374, 390, 390, 405, 405, 416, 416, 425, 425, 436, 436, 512, 512, 544, 544, 558, 558, 584, 584, 652, 652, 675, 675], "q = (0, 1/2, 1)": [100, 108, 114, 123, 125, 138, 140, 149, 151, 159, 163, 165, 178, 182, 193, 194, 194, 203, 209, 210, 212, 214, 227, 228, 228, 243, 243, 244, 249, 255, 268, 278, 279, 298, 302, 310, 323, 325, 334, 338, 347, 357, 372, 376, 380, 400, 402, 407, 410, 416, 426, 427, 428, 447, 507, 513, 522, 545, 562, 583, 589, 592, 648, 668, 673, 676], "q = (0, 0, 3/2)": [103, 103, 134, 134, 134, 134, 161, 161, 164, 164, 164, 164, 180, 180, 180, 180, 189, 189, 213, 213, 213, 213, 219, 219, 239, 239, 239, 239, 253, 253, 253, 253, 287, 287, 336, 336, 336, 336, 339, 339, 347, 347, 372, 372, 372, 372, 412, 412, 416, 416, 416, 416, 430, 430, 517, 517, 517, 517, 606, 606, 629, 629, 629, 629, 675, 675]}, "dispersion_cm-1": {"(ζ, 0, 0)": {"ζ = 0": [0, 0, 0, 134, 134, 138, 141, 149, 159, 160, 162, 163, 172, 182, 182, 194, 195, 201, 209, 226, 226, 226, 234, 236, 248, 248, 250, 258, 263, 263, 270, 277, 277, 278, 303, 314, 315, 328, 332, 346, 346, 352, 379, 382, 382, 390, 391, 410, 412, 417, 417, 432, 445, 450, 494, 496, 540, 559, 559, 560, 577, 597, 597, 660, 666, 684], "ζ = 3/4*": [100, 106, 110, 118, 128, 132, 147, 148, 154, 156, 159, 169, 173, 182, 189, 190, 193, 200, 207, 211, 218, 218, 219, 226, 233, 237, 240, 246, 252, 256, 272, 280, 283, 290, 308, 323, 326, 327, 338, 344, 344, 358, 366, 375, 379, 390, 401, 406, 410, 420, 423, 427, 429, 443, 500, 511, 527, 535, 568, 578, 609, 611, 638, 657, 672, 677], "ζ = 3/2": [100, 108, 114, 123, 125, 138, 140, 149, 151, 159, 163, 165, 178, 182, 193, 194, 194, 203, 209, 210, 212, 214, 227, 228, 228, 243, 243, 244, 249, 255, 268, 278, 279, 298, 302, 310, 323, 325, 334, 338, 347, 357, 372, 376, 380, 400, 402, 407, 410, 416, 426, 427, 428, 447, 507, 513, 522, 545, 562, 583, 589, 592, 648, 668, 673, 676]}, "(ζ, ζ, 0)": {"ζ = 0": [0, 0, 0, 134, 134, 138, 141, 149, 159, 160, 162, 163, 172, 182, 182, 194, 195, 201, 209, 226, 226, 226, 234, 236, 248, 248, 250, 258, 263, 263, 270, 277, 277, 278, 303, 314, 315, 328, 332, 346, 346, 352, 379, 382, 382, 390, 391, 410, 412, 417, 417, 432, 445, 450, 494, 496, 540, 559, 559, 560, 577, 597, 597, 660, 666, 684], "ζ = 1/3*": [78, 90, 120, 120, 129, 135, 146, 151, 157, 157, 169, 169, 170, 178, 183, 185, 199, 205, 206, 206, 209, 228, 229, 232, 234, 239, 242, 244, 251, 252, 271, 278, 281, 300, 309, 309, 318, 327, 331, 341, 346, 357, 370, 377, 388, 396, 401, 403, 410, 418, 424, 425, 435, 449, 499, 522, 526, 546, 557, 566, 585, 603, 636, 664, 671, 681], "ζ = 1/2": [100, 108, 114, 123, 125, 138, 140, 149, 151, 159, 163, 165, 178, 182, 193, 194, 194, 203, 209, 210, 212, 214, 227, 228, 228, 243, 243, 244, 249, 255, 268, 278, 279, 298, 302, 310, 323, 325, 334, 338, 347, 357, 372, 376, 380, 400, 402, 407, 410, 416, 426, 427, 428, 447, 507, 513, 522, 545, 562, 583, 589, 592, 648, 668, 673, 676]}, "(0, 0, ζ)": {"ζ = 0": [0, 0, 0, 134, 134, 138, 138, 150, 159, 160, 160, 162, 172, 182, 182, 194, 194, 201, 226, 226, 226, 226, 234, 234, 236, 248, 248, 258, 258, 263, 263, 270, 277, 277, 281, 314, 314, 328, 332, 346, 346, 361, 379, 379, 382, 382, 410, 410, 412, 417, 417, 421, 432, 450, 496, 496, 559, 559, 560, 577, 577, 597, 597, 651, 666, 684], "ζ = 3/4*": [90, 90, 121, 124, 124, 126, 145, 145, 145, 148, 164, 164, 167, 176, 176, 192, 192, 206, 216, 218, 218, 219, 224, 224, 233, 233, 252, 252, 268, 268, 271, 276, 276, 283, 300, 324, 324, 333, 342, 342, 344, 365, 367, 367, 382, 382, 405, 409, 409, 419, 419, 420, 435, 442, 498, 498, 538, 538, 559, 587, 587, 633, 633, 645, 672, 676], "ζ = 3/2": [103, 103, 134, 134, 134, 134, 161, 161, 164, 164, 164, 164, 180, 180, 180, 180, 189, 189, 213, 213, 213, 213, 219, 219, 239, 239, 239, 239, 253, 253, 253, 253, 287, 287, 336, 336, 336, 336, 339, 339, 347, 347, 372, 372, 372, 372, 412, 412, 416, 416, 416, 416, 430, 430, 517, 517, 517, 517, 606, 606, 629, 629, 629, 629, 675, 675]}}, "density_of_states": {"bin_width_cm-1": 40, "percent_of_modes": [0, 1, 4, 10, 11, 13, 10, 5, 9, 6, 11, 1, 3, 4, 4, 2, 5, 1]}, "mean_frequency_cm-1": 322, "mean_frequency_by_element_cm-1": {"Na": 252, "Ca": 210, "Ru": 268, "O": 398}, "debye_temperature_of_the_mean_frequency_K": 617, "widest_gap_cm-1": 43, "branch_groups": [{"branches": 54, "range_cm-1": [0, 450], "kinetic_energy_percent": {"O": 47, "Ca": 33, "Na": 11}}, {"branches": 12, "range_cm-1": [493, 684], "kinetic_energy_percent": {"O": 91}}], "zero_point_energy_meV_per_atom": 59.8, "vibrational_free_energy_meV_per_atom": {"50 K": 60, "100 K": 59, "200 K": 50, "298 K": 33, "600 K": -55, "1000 K": -229}, "vibrational_entropy_J_per_K_mol_atoms": {"50 K": 0.7, "100 K": 4.1, "200 K": 12.6, "298 K": 19.9, "600 K": 35.3, "1000 K": 47.6}, "isochoric_heat_capacity_J_per_K_mol_atoms": {"50 K": 2.2, "100 K": 8.1, "200 K": 16.3, "298 K": 20.1, "600 K": 23.5, "1000 K": 24.4}, "isochoric_specific_heat_at_298_K_J_per_g_K": 0.649, "mean_on_site_force_constant_N_per_m": {"Na": 98, "Ca": 117, "Ru": 591, "O": 172}, "rms_displacement_along_one_axis_at_298_K_Å": {"Na": 0.093, "Ca": 0.08, "Ru": 0.057, "O": 0.083}, "rms_displacement_along_one_axis_at_0_K_Å": {"Na": 0.058, "Ca": 0.048, "Ru": 0.03, "O": 0.057}, "rms_displacement_by_axis_at_298_K_Å": {"Na": {"c": 0.07, "perpendicular to c": 0.102}, "Ca": {"c": 0.079, "perpendicular to c": 0.081}, "Ru": {"c": 0.056, "perpendicular to c": 0.058}, "O": {"c": 0.078, "perpendicular to c": 0.086}}}, "structure": {"cell": {"a": 9.209, "c": 11.133}, "sites": [["Na", "6a", 0, 0, 0.25], ["Ca", "18e", 0.3557, 0, 0.25], ["Ru", "6b", 0, 0, 0], ["O", "36f", 0.0309, 0.1886, 0.3999]], "relaxed_in": "r²SCAN", "starting_structure": "a calculated one from the Materials Project"}, "ground_state": {"method": "r²SCAN", "program": "dft", "energy_above_hull_meV_per_atom": 0, "magnetic_order": "antiferromagnetic"}, "notes_on_the_results": {"notes": ["The optical frequencies at Γ are without the shift of the longitudinal modes, which takes none above the highest.", "The zone's boundary is listed only where a wave doubles the cell. The softest mode there has 35% of its kinetic energy on Ca, 29% on O, 25% on Ru and 11% on Na, and moves the atoms mostly perpendicular to c. Na moves furthest.", "The forces are those of its calculated antiferromagnetic order at 0 K.", "The remaining notes are on the crystal's structure and ground state.", "Without a U, the gap in r²SCAN of a compound with moments on an open d shell can be several times too narrow.", "The ground state leaves out spin–orbit coupling, which is strong on Ru, and can change or remove the moments, and with them the order and any gap."]}, "run_times": {"this_property": ["r²SCAN single point, 57 runs (spin-polarised): from 13 s (22 atoms, 128 k-points) to 2.0 min (44 atoms, 64 k-points) on 16 vCPUs (AMD EPYC), summing to 74 min.", "PBEsol+U single point (22 atoms, 32 k-points, spin-polarised): 12 s on 4 vCPUs (Intel Xeon).", "PBEsol+U single point (22 atoms, 128 k-points, spin-polarised): 3 s on one H100 GPU.", "PBEsol+U relaxation (22 atoms, 32 k-points, spin-polarised, 6 steps): 22 s on 4 vCPUs (Intel Xeon).", "PBEsol+U single point with band energies, 2 runs (22 atoms, 128 k-points, spin-polarised): 20 s (bands at 13 k-points) and 83 s (bands at 46 k-points) on 4 vCPUs.", "PBEsol+U DFPT permittivity and Born charges with their ground state (22 atoms, 54 k-points, 96-point k-mesh for the field's response in a reduced basis, spin-polarised): 1.9 min on one H100 GPU.", "phonopy, phonon spectrum and thermal properties from given force constants (22 atoms): 7 s on 4 vCPUs (Intel Xeon).", "phonopy, phonon density of states from given force constants (22 atoms): 4 s on 4 vCPUs (Intel Xeon).", "phonopy, phonon dispersion from given force constants (22 atoms): 2 s on 4 vCPUs (Intel Xeon).", "Together these used 20 vCPU-hours and 2.0 min of an H100."]}}